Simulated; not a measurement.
{"formula": "SbOCl", "space_group": "P2_1/c", "property": "spin–orbit splittings at the band edges", "method": {"name": "r²SCAN with spin–orbit coupling", "program": "dft", "known_error": "In our tests on 11 semiconductors with no atom heavier than tellurium, r²SCAN's split-off energies were typically 5% under the measured ones (in Carrier and Wei, arXiv:cond-mat/0403409), while its gaps are usually too narrow, and its spin splittings have had only one test against measurement (Sakano et al., arXiv:1205.3005)."}, "notes": ["The bands, and so the gap, were made self-consistent with spin–orbit coupling, with no atom moved.", "The crystal has an inversion, which with time reversal keeps every level twofold, so no band's spins are split.", "Coordinates of k are in the reciprocal axes of the conventional cell.", "The remaining notes are on the crystal's structure and ground state.", "The gap in r²SCAN is typically 20 to 30% too narrow, by our tests.", "With spin–orbit coupling a gap in r²SCAN is usually too narrow, so it needn't be nearer the real one than the gap without."], "caution": "The crystal's structure or ground state is in some doubt; see the notes after the results.", "structure": {"cell": {"a": 8.012, "b": 11.021, "c": 9.644, "beta": 103.63}, "sites": [["Sb", "4e", 0.0287, 0.1677, 0.2344], ["Sb", "4e", 0.2169, 0.5259, 0.0765], ["Sb", "4e", 0.4085, 0.7427, 0.4081], ["O", "4e", 0.0301, 0.067, 0.4077], ["O", "4e", 0.2159, 0.6607, 0.9441], ["O", "4e", 0.2229, 0.6593, 0.2588], ["Cl", "4e", 0.097, 0.1465, 0.867], ["Cl", "4e", 0.3806, 0.598, 0.5883], ["Cl", "4e", 0.395, 0.1089, 0.3496]], "relaxed_in": "r²SCAN", "starting_structure": "a calculated one from the Materials Project"}, "values": {"r²SCAN_gap_without_the_coupling_eV": 3.59, "r²SCAN_gap_with_the_coupling_eV": 3.49, "valence_top_at": "near k = (0.42, 0, 0.17)", "conduction_bottom_at": "zone-boundary point k = (0.5, 0, 0)", "valence_spin_splitting_meV": 0, "valence_spin_splitting_coefficient_α_eV_Å": 0, "conduction_spin_splitting_meV": 0, "conduction_spin_splitting_coefficient_α_eV_Å": 0}, "ground_state": {"method": "r²SCAN", "program": "dft", "energy_above_hull_meV_per_atom": 0, "magnetic_order": "none"}, "notes_on_the_results": {"notes": ["Without the coupling, neither edge is a threefold level that lies clear of the other bands, so no split-off energy is given.", "The remaining notes are on the crystal's structure and ground state.", "The ground state's band edges weren't searched for again with spin–orbit coupling, so its gap with that may be too wide."]}, "run_times": {"this_property": ["r²SCAN+SOC single point with band energies (36 atoms, 12 k-points, with a search for the band edges over many further k-points): 43 s on 16 vCPUs (AMD EPYC)."]}}